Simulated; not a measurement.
{"formula": "Pd3Ag", "space_group": "Pm-3m", "property": "plasma frequency and Fermi velocity", "method": {"name": "r²SCAN", "program": "The DFT code and BoltzTraP2 26.3.1", "known_error": "In our tests on 28 metals, its plasma frequencies missed the measured ones by 13% in the median and were mostly too high, most of all in the magnets Fe and FeSn, at 1.7 and 2.6 times the measured."}, "notes": ["BoltzTraP2 interpolated the bands from 330 irreducible k-points. The sums over the Fermi surface are at 300 K, without spin–orbit coupling. The plasma frequency is Drude's, unscreened. All electrons are taken to have one mean free path λ, which isn't calculated. Correlations that make electrons heavier are left out.", "These are the figures of the magnetic order that is given, and can change much with that order."], "caution": "The crystal's structure or ground state is in some doubt; see the notes after the results.", "structure": {"cell": {"a": 3.953}, "sites": [["Pd", "3c", 0, 0.5, 0.5], ["Ag", "1a", 0, 0, 0]], "relaxed_in": "r²SCAN", "starting_structure": "a calculated one from the Alexandria database"}, "values": {"plasma_frequency_eV": 6.09, "rms_fermi_velocity_1e5_m_per_s": 4.89, "resistivity_times_mean_free_path_1e-16_ohm_m2": 8.0, "spin_polarisation_of_current_percent": 4}, "ground_state": {"method": "r²SCAN", "program": "dft", "energy_above_hull_meV_per_atom": 10, "magnetic_order": "ferromagnetic", "kind_of_order_is_decided_in_this_method": false}, "notes_on_the_results": {"notes": ["The mean plasma frequency is 4.39 eV for the majority spin and 4.23 eV for the minority spin, which add in squares. In these sums the two spins have 0.39 and 0.52 states per eV and atom, with root-mean-square velocities of 5.37 and 4.50 × 10⁵ m/s. With one relaxation time, the current's spin polarisation is 4%, in favour of the majority spin.", "The remaining notes are on the crystal's structure and ground state.", "Learned potentials relaxed some other structures of this formula and put them higher, and DFT didn't calculate them, so one may still be lower.", "The magnetic order is undecided, since the lowest states are too close to rank with confidence. DFT often gives a metal weak moments that the real one lacks, so this one's may not be real."]}, "run_times": {"this_property": ["r²SCAN single point with band energies, 2 runs (4 atoms, 3,456 k-points, spin-polarised): 18 s (bands at 60 k-points) and 21 s (bands at 140 k-points) on 4 vCPUs (AMD EPYC).", "r²SCAN single point with band energies, 3 runs (4 atoms, 3,456 k-points, spin-polarised): from 10 s (bands at 330 k-points) to 12 s (bands at 320 k-points) on 16 vCPUs (AMD EPYC), summing to 33 s.", "BoltzTraP2, band interpolation and Boltzmann transport, 3 runs (4 atoms, 12 bands): from 26 s (60 irreducible k-points) to 27 s (330 irreducible k-points) on 4 vCPUs (AMD EPYC), summing to 79 s.", "Together these used 17 vCPU-minutes."]}}